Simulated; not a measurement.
{"property": "the formation energy and dipole of a step, from a vicinal face", "crystal": "Al₃Sc, in the L1₂ structure", "terrace": "(111)", "step": "the A step (close-packed, with a square microfacet)", "vicinal_face": "(112)", "PBEsol_sizes_ang": {"terraces' width": 6.65, "step's period": 5.76, "step's height": 2.35}, "series": ["The A step (close-packed, with a square microfacet) on Al₃Sc(111), by the terraces' width", "The A step (close-packed, with a square microfacet) between (111) terraces, on the (112) faces of L1₂ crystals, by the crystal"], "method": "Plane-wave PAW DFT in VASP 6.6.1, in r²SCAN+rVV10, PBEsol, RPBE and LDA, with the datasets Al and Sc_sv (made for PBE), a cutoff of 400 eV and 0.3 eV of first-order Methfessel–Paxton smearing, from which the energies are extrapolated to none. In rVV10, b is 11.95. PBEsol relaxed the atoms, keeping their symmetry, until no force passed 0.008 eV/Å, with rough real-space projectors and 64 k-points in the whole zone. Each method's energy is a single point on that structure, stretched to the method's own bulk lattice, on 96 k-points in PBEsol and as dense a mesh in the others. Each slab's energy includes a small correction for the truncation of its Ewald sum. The runs have no spin. There is no spin–orbit, zero-point or thermal term. No reconstruction was tried, though some real faces and edges have one.", "definitions": "A vicinal face is a regular staircase of terraces and steps, each one layer high. The step's energy is the face's energy less that of its terraces, for each period or length of step, so it includes the steps' interaction at this spacing. The terraces' part is read from a straight line through the energies of relaxed flat slabs of 3 to 11 layers, whose single points have 400 k-points, at as many Al atoms for the area projected on the terrace. That fit, and the mean that gives the terrace's work function, weight the thicker slabs more. The edge can end at different rows of atoms, and 2 such endings are given, from the lowest in PBEsol up. No edge with partly filled rows or swapped atoms was tried. An edge with more or less Sc has an energy that depends on the chemical potentials. It's given midway between the limits that the pure elements set at 0 K, and at each limit, though other compounds may narrow that range. The dipole is the fall in the work function from the flat terrace's, times the face's area for each period of step and the vacuum's permittivity, and is positive with its positive end outward. Each slab was cut from the bulk crystal with a centre of inversion, so that its two faces are alike, and no atom is held. Lengths are in Å, and atoms are listed from the outermost in. Neighbours are those within 3.46 Å as cut. An atom's move and the mean change in its distances to them are from the slab as cut. Its d centre is the mean energy of its filled d states, relative to the Fermi level.", "known_errors": "This method missed our check against 13 measured step energies, some of which are free energies at high temperature. r²SCAN+rVV10's median error was 17% (PBEsol 11%, LDA 14%, RPBE 41%), within our mark of 20%, but only 61% of clearly different pairs came in the right order, where we asked for 80%. Its eight values on Cu, Ag, Pt and Pb were all within 20%, and two on TiN(100) within 31%. On Nb(110) it was five times the measured value, whose surface probably held oxygen. Its dipoles were 28% under the measured one on Cu(111), and 76% under on Pt(111). In PBEsol tests, steps' energies on Cu(111), Cu(100), Ru(0001), Mo(110) and Ir(111) stayed within ±1.5% in slabs 16 to 24 Å thick. Al's were up to 17% higher at 18 Å than at 24 Å with a denser k-mesh and wider smearing, and their dipoles were up to 3.5 times as large, or of the other sign. From 24 to 36 Å, four of Al's then stayed within ±3%, though their dipoles still moved by 10 to 28%. One on Ir(110) varied by ±9% from 18 to 30 Å, one on Pb(100) by ±10% from 18 to 24 Å, and one on Pb(111) by ±13% from 18 to 36 Å. On wide terraces of Cu and Ag, a k-mesh 1.7 times as dense each way moved them by 1 to 3%. Relaxing in each method moved those on Cu, Ru, Mo and TiN(100) by at most 0.5%. None of 13 steps found a lower structure when shaken in a cell twice as long.", "endings": [{"ending": "the first, in which the atom with fewest neighbours is Sc, with 7, and each period has 0.33 more Sc atoms than the crystal and its terraces would have", "step_energy_meV_per_period": {"r²SCAN+rVV10": 484, "PBEsol": 523, "RPBE": 433, "LDA": 561}, "step_energy_meV_per_ang": {"r²SCAN+rVV10": 84.0, "PBEsol": 90.8, "RPBE": 74.1, "LDA": 98.2}, "agreement": "The methods agree on its sign, and their range is 25% of their mean.", "step_energy_at_the_Al-rich_limit_meV_per_period": {"r²SCAN+rVV10": 810, "PBEsol": 837, "RPBE": 723, "LDA": 893}, "step_energy_at_the_Sc-rich_limit_meV_per_period": {"r²SCAN+rVV10": 159, "PBEsol": 210, "RPBE": 144, "LDA": 229}, "changes_in_PBEsol's_energy_per_period_in_numerical_checks": {"a slab about 13 Å thick in place of 18": "+27 meV (5%)", "a k-mesh about 1.25 times as coarse each way": "+1 meV (0%)", "the two flat slabs of the nearest thicknesses in place of the line through all": "+6 meV (1%)"}, "trial_with_spin": "In r²SCAN+rVV10, on the relaxation's k-mesh and begun with 1 μB on each transition-metal atom, the thinner slab kept no moment over 0.05 μB.", "vicinal_face's_surface_energy_J_per_m2": {"r²SCAN+rVV10": 1.633, "PBEsol": 1.551, "RPBE": 1.238, "LDA": 1.636}, "vicinal_face's_work_function_eV": {"r²SCAN+rVV10": 3.95, "PBEsol": 3.88, "RPBE": 3.73, "LDA": 4.03}, "step_dipole_debye_per_period": {"r²SCAN+rVV10": 0.534, "PBEsol": 0.528, "RPBE": 0.528, "LDA": 0.507}, "change_in_PBEsol's_dipole_on_the_thinner_slab": "-0.005 debye (1%)", "in_PBEsol": {"missing_neighbours_per_period_beyond_the_terraces'": 4.0, "fall_in_the_step's_energy_by_relaxation_meV_per_period": 6, "slab": {"face": "(112)", "atoms": {"Al": 31, "Sc": 11}, "thickness_in_the_terrace's_layers": 7.8, "cell_ang": [[5.761, 0.0, 0.0], [0.0, 7.056, 0.0], [0.0, 0.0, 28.6]], "upper_face's_atoms_that_lack_neighbours": ["Al at 0.00 2.20 22.60; 7 neighbours; moved by +0.00 -0.16 -0.02; bonds -1.6%", "Sc at 2.88 2.40 22.59; 7 neighbours; moved by +0.00 +0.05 -0.03; bonds -0.5%; d centre -1.26 eV", "Al at 1.44 -0.01 21.90; 9 neighbours; moved by +0.00 -0.01 +0.12; bonds +0.2%", "Al at 4.32 -0.01 21.90; 9 neighbours; moved by +0.00 -0.01 +0.12; bonds +0.2%", "Al at 2.88 4.78 21.05; 10 neighbours; moved by +0.00 +0.07 +0.10; bonds +0.5%", "Sc at 0.00 4.68 21.01; 10 neighbours; moved by +0.00 -0.03 +0.05; bonds +0.5%; d centre -1.45 eV"]}}}, {"ending": "the second, in which the atom with fewest neighbours is Al, with 7, and each period has 0.33 fewer Sc atoms than the crystal and its terraces would have", "step_energy_meV_per_period": {"r²SCAN+rVV10": 900, "PBEsol": 837, "RPBE": 801, "LDA": 804}, "step_energy_meV_per_ang": {"r²SCAN+rVV10": 156.0, "PBEsol": 145.3, "RPBE": 136.9, "LDA": 140.8}, "agreement": "The methods agree on its sign, and their range is 12% of their mean.", "step_energy_at_the_Al-rich_limit_meV_per_period": {"r²SCAN+rVV10": 575, "PBEsol": 524, "RPBE": 512, "LDA": 472}, "step_energy_at_the_Sc-rich_limit_meV_per_period": {"r²SCAN+rVV10": 1226, "PBEsol": 1151, "RPBE": 1091, "LDA": 1136}, "changes_in_PBEsol's_energy_per_period_in_numerical_checks": {"a slab about 13 Å thick in place of 18": "-15 meV (2%)", "a k-mesh about 1.25 times as coarse each way": "-2 meV (0%)", "the two flat slabs of the nearest thicknesses in place of the line through all": "+5 meV (1%)"}, "trial_with_spin": "In r²SCAN+rVV10, on the relaxation's k-mesh and begun with 1 μB on each transition-metal atom, the thinner slab kept no moment over 0.05 μB.", "vicinal_face's_surface_energy_J_per_m2": {"r²SCAN+rVV10": 1.797, "PBEsol": 1.675, "RPBE": 1.378, "LDA": 1.733}, "vicinal_face's_work_function_eV": {"r²SCAN+rVV10": 4.19, "PBEsol": 4.14, "RPBE": 4.01, "LDA": 4.27}, "step_dipole_debye_per_period": {"r²SCAN+rVV10": 0.271, "PBEsol": 0.246, "RPBE": 0.21, "LDA": 0.255}, "change_in_PBEsol's_dipole_on_the_thinner_slab": "+0.013 debye (5%)", "in_PBEsol": {"missing_neighbours_per_period_beyond_the_terraces'": 4.0, "fall_in_the_step's_energy_by_relaxation_meV_per_period": -3, "slab": {"face": "(112)", "atoms": {"Al": 32, "Sc": 10}, "thickness_in_the_terrace's_layers": 8.0, "cell_ang": [[5.761, 0.0, 0.0], [0.0, 7.056, 0.0], [0.0, 0.0, 28.6]], "upper_face's_atoms_that_lack_neighbours": ["Al at 2.82 2.30 22.53; 7 neighbours; moved by -0.06 -0.05 -0.09; bonds -1.4%", "Al at 0.06 2.30 22.53; 7 neighbours; moved by +0.06 -0.05 -0.09; bonds -1.4%", "Al at 4.32 -0.07 21.93; 9 neighbours; moved by +0.00 -0.07 +0.14; bonds +0.9%", "Sc at 1.44 -0.01 21.75; 9 neighbours; moved by +0.00 -0.01 -0.04; bonds -1.3%; d centre -1.51 eV", "Al at 0.00 4.70 21.08; 10 neighbours; moved by +0.00 +0.00 +0.13; bonds +0.5%", "Al at 2.88 4.70 21.08; 10 neighbours; moved by +0.00 +0.00 +0.13; bonds +0.5%"]}}}], "terrace's_surface_energy_J_per_m2": {"r²SCAN+rVV10": 1.53, "PBEsol": 1.426, "RPBE": 1.137, "LDA": 1.496}, "terrace's_work_function_eV": {"r²SCAN+rVV10": 4.44, "PBEsol": 4.37, "RPBE": 4.2, "LDA": 4.51}, "crystal's_formation_energy_eV_per_formula_unit": {"r²SCAN+rVV10": -1.95, "PBEsol": -1.88, "RPBE": -1.74, "LDA": -1.99}, "bulk_lattices_ang": {"r²SCAN+rVV10": {"a": 4.08}, "PBEsol": {"a": 4.074}, "RPBE": {"a": 4.137}, "LDA": {"a": 4.038}}, "run_times": ["r²SCAN+rVV10 fit of a bulk lattice, in VASP, 3 runs (1 to 4 atoms): 104 to 1,347 s each on 16 vCPUs (AMD EPYC).", "PBEsol fit of a bulk lattice, in VASP, 3 runs (1 to 4 atoms): 15 to 608 s each on 16 vCPUs (AMD EPYC, Intel Xeon).", "RPBE fit of a bulk lattice, in VASP, 3 runs (1 to 4 atoms): 18 to 323 s each on 16 vCPUs (AMD EPYC, Intel Xeon).", "LDA fit of a bulk lattice, in VASP, 3 runs (1 to 4 atoms): 18 to 414 s each on 16 vCPUs (AMD EPYC, Intel Xeon).", "PBEsol relaxation of a slab, in VASP, 6 runs (32 to 44 atoms): 501 to 2,547 s each on 32 vCPUs (AMD EPYC).", "r²SCAN+rVV10 single point of a slab, in VASP, 6 runs (32 to 44 atoms): 1,029 to 1,664 s each on 32 vCPUs (AMD EPYC, Intel Xeon).", "PBEsol relaxation of a slab, in VASP, 7 runs (12 to 30 atoms): 111 to 849 s each on 16 vCPUs (AMD EPYC).", "r²SCAN+rVV10 single point of a slab, in VASP, 8 runs (12 to 30 atoms): 437 to 1,338 s each on 16 vCPUs (AMD EPYC, Intel Xeon).", "PBEsol single point of a slab, in VASP, 8 runs (32 to 44 atoms): 387 to 812 s each on 32 vCPUs (AMD EPYC, Intel Xeon).", "PBEsol single point of a slab, in VASP, 7 runs (12 to 30 atoms): 149 to 682 s each on 16 vCPUs (AMD EPYC, Intel Xeon).", "RPBE single point of a slab, in VASP, 6 runs (32 to 44 atoms): 352 to 808 s each on 32 vCPUs (AMD EPYC).", "RPBE single point of a slab, in VASP, 7 runs (12 to 28 atoms): 129 to 521 s each on 16 vCPUs (AMD EPYC, Intel Xeon).", "LDA single point of a slab, in VASP, 6 runs (32 to 44 atoms): 416 to 834 s each on 32 vCPUs (AMD EPYC).", "LDA single point of a slab, in VASP, 5 runs (12 to 28 atoms): 105 to 408 s each on 16 vCPUs (AMD EPYC)."]}